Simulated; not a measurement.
{"formula": "V3Ir5", "space_group": "Amm2", "property": "magnetic moments under pressure", "method": {"name": "r²SCAN, from cells of slightly less and more volume with the shape and atoms relaxed, at 0 K", "program": "dft", "known_error": "In our tests of r²SCAN on three strongly magnetic metals, the net moment's fall with pressure was within 12% of the measured one in two of them, but three times too small in YFe₂, and in 29 crystals whose d ln m/d ln V was 1 or more, another meta-GGA found no magnetic order in half, and typically differed by a factor of two in the rest."}, "notes": ["The values leave out spin–orbit coupling.", "The remaining notes are on the crystal's structure and ground state.", "r²SCAN can give a metal moments that are too large, or that the real one lacks, and can choose the wrong order."], "structure": {"cell": {"a": 4.335, "b": 5.442, "c": 9.339}, "sites": [["V", "2a", 0, 0, 0], ["V", "2a", 0, 0, 0.4946], ["V", "2b", 0.5, 0, 0.6704], ["Ir", "2b", 0.5, 0, 0.1648], ["Ir", "4d", 0, 0.2506, 0.7417], ["Ir", "4e", 0.5, 0.2511, 0.4186]], "relaxed_in": "r²SCAN", "starting_structure": "a guess, made by putting other elements into another crystal's structure, and relaxing or resizing it with learned potentials"}, "values": {"log_moment_slope_with_log_volume": 2.81, "hydrostatic_bulk_modulus_GPa": 311}, "ground_state": {"method": "r²SCAN", "program": "dft", "energy_above_hull_meV_per_atom": 27, "magnetic_order": "antiferromagnetic"}, "notes_on_the_results": {"notes": ["With 2% less and more volume (steps of 0.02 in ln V), and the shape and atoms relaxed, in the same magnetic order, the pressure changes by +6.52 and −5.91 GPa, which is a bulk modulus of 311 GPa. Each 1% of volume changes a by 0.31%, b by 0.33% and c by 0.35%.", "The integral of the spin density's size, which is 0.27 μB per atom, changes by −5.45% when squeezed and by +5.79% when stretched, so d ln m/d ln V is 2.81."]}, "run_times": {"this_property": ["r²SCAN relaxation in a fixed cell, 9 runs (16 atoms, 392 k-points, spin-polarised): from 61 s (2 steps) to 5.1 min (4 steps) on 16 vCPUs, summing to 27 min."]}}